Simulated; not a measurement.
{"title": "Later ligand exchange, on hydroxylated monoclinic HfO₂(-111), with 2.3 terminal OH and 2.3 bridging OH per nm²: first Ti(OiPr)₄ binds at O–H and loses OiPr as iPrOH; and in this step the grafted group loses OiPr as iPrOH to another O–H", "sort": "later ligand exchange", "process": "Steps of this sort occur in a precursor's half-cycle of atomic layer deposition. These molecules and this surface are one of many combinations that were calculated for comparison, and need not be a working process.", "equation": "O–H* + O–Ti(OiPr)₃* → (O)₂Ti(OiPr)₂* + iPrOH", "notation": "A star marks what is bound to the surface. The atoms before a grafted atom count the surface's hydrogens that its ligands have taken, and it may be bonded to more. OiPr is isopropoxo.", "surface": "hydroxylated monoclinic HfO₂(-111), with 2.3 terminal OH and 2.3 bridging OH per nm², carrying the product of O–H* + Ti(OiPr)₄ → O–Ti(OiPr)₃* + iPrOH. Its Ti atom is bonded to two O of the face's own", "molecules": ["Ti(OiPr)₄, tetraisopropoxotitanium (TTIP)", "iPrOH, isopropanol"], "series": [{"series": "on several surfaces: first Ti(OiPr)₄ binds at X–H and loses OiPr as iPrOH; and in this step the grafted group loses OiPr as iPrOH to another X–H", "what_changes": "the surface", "here": "hydroxylated monoclinic HfO₂(-111), with 2.3 terminal OH and 2.3 bridging OH per nm²"}, {"series": "on hydroxylated monoclinic HfO₂(-111), with 2.3 terminal OH and 2.3 bridging OH per nm²: first TiL₄ binds at O–H and loses L as HL; and in this step the grafted group loses L as HL to another O–H", "what_changes": "the ligand L", "here": "OiPr"}, {"series": "on hydroxylated monoclinic HfO₂(-111), with 2.3 terminal OH and 2.3 bridging OH per nm²: Ti(OiPr)₄ loses one OiPr after another, the first as it arrives from the gas", "what_changes": "the number of ligands already lost", "here": 1}], "method": {"slab": "The slab was cut from the bulk crystal, with 3 trilayers, of which the lowest is held. Water was split on it, at places that were sought with the learned potential PET-MAD and ranked in r²SCAN+rVV10. Its back has the same ending, which is held too. The cell has r²SCAN+rVV10's own lattice constants. A terminal OH can lean over to bridge two Hf at almost no change of energy, so an adsorbate can move it. On the like face of ZrO₂ every OH is bridging. For this record DFT relaxed all but the 45 held atoms of the slab's 159 (Hf₃₆TiC₉H₃₂O₈₁), in a periodic cell of 11.87 by 12.09 Å at 114° (1.31 nm²) that is 30 Å high.", "dft": "Plane-wave PAW DFT in our DFT code, with a cutoff of 540 eV (around which the plane waves fade out), the Γ point alone, Gaussian smearing of 0.01 eV and a dipole correction. Each gas is one molecule in a box, at the same cutoff. Structures were converged on r²SCAN+rVV10's own forces, to 0.03 eV/Å unless a doubt says otherwise, by our optimiser, in which a learned potential only chooses the next point. Each energy is then a single point with a search for lower electronic states, magnetic ones included. The values in HSE06-D3(BJ), rev-vdW-DF2, RPBE and ωB97M-V are such single points on r²SCAN+rVV10's structures, and not those methods' own minima or saddles. RPBE has no dispersion term, so can put a state that dispersion binds, as it does a large adsorbed molecule, far too high.", "search": "Paths were searched with the potential PET-MAD (PET-MAD-S 1.6, learned from r²SCAN without spin), with D3(BJ) added. From 24 choices of reacting atoms it relaxed 226 poses with the bonds half made, tried to climb from 33 of them to saddles, and drove the bonds from 20 other starts, and found 30 paths, repeats included. The choices were of these sorts: at an OH bonded to two Hf, with that group's own hydrogen; at an O atom bonded to three Hf, with the proton of a neighbour, an OH bonded to two Hf; with the proton of an OH bonded to two Hf, the Ti keeping the bonds that it has. A second learned potential made 192 further searches for saddles. 3 of the lowest paths were then tried in DFT. The record gives one that runs downhill from the gas if there is one, and otherwise the lowest, preferring those without side reactions. Each saddle has a negative curvature in DFT, and was followed down on both sides. A lower path, or another reaction altogether, may exist.", "zero_point_terms": "They are harmonic, from the vibrations of 20 atoms at and around the reacting bonds, with all the others held. Each is for r²SCAN+rVV10's own states, and needn't suit a method whose value is between others."}, "known_errors": ["This sort of step missed our check against measurements. Against 4 measured apparent activation energies, of silanes with silica's OH and of water with Al–CH₃, with zero-point terms added, r²SCAN+rVV10 was off by 0.27 eV on average (31% of their mean size), and too low in 2. On the same structures the error was 0.26 eV (30%) in HSE06-D3(BJ), 0.28 eV (33%) in rev-vdW-DF2, 0.48 eV (56%) in RPBE. Of 5 differences over 0.3 eV between those cases, r²SCAN+rVV10 had the right sign in 3, and was off by 0.45 eV (55%) on average. One reference was measured in supercritical CO₂, and one is our slope through two measured rates. No barrier of a metal precursor, or on a nitride, was checked. As a rough test of energies, one molecule's ligand exchanges in r²SCAN+rVV10 released this share of a whole cycle's measured heat, which includes the film's condensation: 72% for Al₂O₃.", "In 97 random steps of this kind, searched with one potential, a second search with twice the tries found a path more than 0.1 eV lower, or one with no barrier, in 16, where barriers averaged 0.9 eV. Three slower ones hadn't ended, and neither search can find a mechanism that wasn't among its routes.", "On our structures, mostly of non-metals, VASP's single points repeated 133 of r²SCAN+rVV10's barriers to 0.008 eV on average (1% of their mean size), and 159 reaction energies to 0.012 eV (1%). A finer k-mesh moved such values by under 0.01 eV on average (under 1%), and by 0.17 eV at most.", "Energies are electronic ones, extrapolated to no smearing, with no zero-point, thermal or entropy terms and no spin–orbit coupling. They hold for this slab and coverage, and the slab's size wasn't varied for this case."], "doubts": ["Some of these results are doubtful; see the notes after them."], "reacting_bonds": {"site_and_mechanism": "with the proton of an OH bonded to two Hf, the Ti keeping the bonds that it has", "bonds_to_form": ["H119–O130"], "bonds_to_break": ["O116–H119"], "bonds_free_to_break_or_stay": ["Ti126–O130"]}, "outcome": "One saddle was found on the path. The path's largest rise is from the surface before the step to the products apart.", "values": [{"quantity": "barrier", "definition": "The energy of the saddle less that of the surface before the step. The path itself starts 0.67 eV above the latter, and no barrier between those two was calculated.", "eV": {"r²SCAN+rVV10": 1.41, "HSE06-D3(BJ)": 1.43, "rev-vdW-DF2": 1.43, "RPBE": 1.81, "ωB97M-V": 1.55}, "agreement": "The slab's 4 methods with dispersion span 0.14 eV, or 10% of r²SCAN+rVV10's value.", "zero_point_term_to_add_eV": {"r²SCAN+rVV10": -0.08}}, {"quantity": "reverse barrier", "definition": "The energy of the saddle less that of the path's end.", "eV": {"r²SCAN+rVV10": 0.0, "HSE06-D3(BJ)": 0.01, "rev-vdW-DF2": 0.01, "RPBE": 0.04, "ωB97M-V": 0.02}, "agreement": "The slab's 4 methods with dispersion span 0.02 eV.", "zero_point_term_to_add_eV": {"r²SCAN+rVV10": -0.05}}, {"quantity": "largest rise", "definition": "Each method's own largest rise from one state to a later one, between the reactants and the products, among the states that it calculated. In r²SCAN+rVV10 it's from the surface before the step to the products apart.", "eV": {"r²SCAN+rVV10": 2.89, "HSE06-D3(BJ)": 2.87, "rev-vdW-DF2": 2.69, "RPBE": 1.81, "ωB97M-V": 3.03}, "agreement": "The slab's 4 methods with dispersion span 0.34 eV, or 12% of r²SCAN+rVV10's value.", "zero_point_term_to_add_eV": {"r²SCAN+rVV10": -0.04}}, {"quantity": "reaction energy", "definition": "The energy of the products apart less that of the surface before the step. It's negative where the step releases energy. The surface after was relaxed from this path's end, and may not be in its lowest form.", "eV": {"r²SCAN+rVV10": 2.89, "HSE06-D3(BJ)": 2.87, "rev-vdW-DF2": 2.69, "RPBE": 1.75, "ωB97M-V": 3.03}, "agreement": "The slab's 4 methods with dispersion agree on the sign, and span 0.34 eV, or 12% of r²SCAN+rVV10's value. RPBE, without dispersion, has the same sign as r²SCAN+rVV10.", "zero_point_term_to_add_eV": {"r²SCAN+rVV10": -0.04}}, {"quantity": "reaction energy to the lowest product found", "definition": "The same equation's energy, to the lowest product of a separate search over sites and conformers, which a learned potential proposed and DFT relaxed. No path to that product was calculated. This case's series take this value. Its route or site, before it relaxed: at an O atom bonded to three Hf, with the proton of a neighbour, an OH bonded to two Hf. In it Hf107 is bonded to O83, O96, O109, O116, O85 and O114; O112 is bonded to Hf92, Hf100, Ti126 and Hf106; O115 is bonded to Ti126, Hf92 and Hf108; Ti126 is bonded to O121, O130, O115, O141 and O112.", "eV": {"r²SCAN+rVV10": 2.55, "HSE06-D3(BJ)": 2.55, "rev-vdW-DF2": 2.25, "RPBE": 1.19, "ωB97M-V": 2.59}, "agreement": "The slab's 4 methods with dispersion agree on the sign, and span 0.34 eV, or 13% of r²SCAN+rVV10's value. RPBE, without dispersion, has the same sign as r²SCAN+rVV10."}, {"quantity": "reaction energy before anything leaves", "definition": "The energy of the path's end less that of the surface before the step.", "eV": {"r²SCAN+rVV10": 1.41, "HSE06-D3(BJ)": 1.42, "rev-vdW-DF2": 1.42, "RPBE": 1.77, "ωB97M-V": 1.52}, "agreement": "The slab's 4 methods with dispersion agree on the sign, and span 0.11 eV, or 8% of r²SCAN+rVV10's value. RPBE, without dispersion, has the same sign as r²SCAN+rVV10.", "zero_point_term_to_add_eV": {"r²SCAN+rVV10": -0.03}}, {"quantity": "desorption energy of what leaves", "definition": "The energy of the products apart less that of the path's end. It includes the surface's relaxation afterwards, and no barrier to it was searched for.", "eV": {"r²SCAN+rVV10": 1.48, "HSE06-D3(BJ)": 1.45, "rev-vdW-DF2": 1.27, "RPBE": -0.02, "ωB97M-V": 1.51}, "agreement": "The slab's 4 methods with dispersion agree on the sign, and span 0.24 eV, or 16% of r²SCAN+rVV10's value.", "zero_point_term_to_add_eV": {"r²SCAN+rVV10": -0.02}}], "rate_constants": {"about": "log₁₀ of rates in s⁻¹ over one saddle at one site, by harmonic transition-state theory. Each takes its method's energies, and r²SCAN+rVV10's quantum vibrations of the atoms that the zero-point terms cover, with those under 50 cm⁻¹ raised to that. The spread is that of the methods with dispersion. It isn't the whole error, since tunnelling, other paths, anharmonic motion and the other atoms' entropy are left out. None is given where a barrier is too low for the theory, or from a molecule that the method binds by under 3kT. They haven't been checked against measurements, and aren't rates of growth or etching.", "tables": [{"of": "From the surface before the step over the saddle. The products lie above this saddle, so the whole step can be far slower.", "rates": [{"celsius": 100, "log10_per_second": {"r²SCAN+rVV10": -5.6, "HSE06-D3(BJ)": -5.9, "rev-vdW-DF2": -5.9, "RPBE": -11.1, "ωB97M-V": -7.5}, "spread_in_decades": 1.9}, {"celsius": 200, "log10_per_second": {"r²SCAN+rVV10": -1.8, "HSE06-D3(BJ)": -2.0, "rev-vdW-DF2": -2.0, "RPBE": -6.1, "ωB97M-V": -3.3}, "spread_in_decades": 1.5}, {"celsius": 300, "log10_per_second": {"r²SCAN+rVV10": 0.7, "HSE06-D3(BJ)": 0.5, "rev-vdW-DF2": 0.5, "RPBE": -2.9, "ωB97M-V": -0.5}, "spread_in_decades": 1.2}, {"celsius": 400, "log10_per_second": {"r²SCAN+rVV10": 2.4, "HSE06-D3(BJ)": 2.3, "rev-vdW-DF2": 2.3, "RPBE": -0.6, "ωB97M-V": 1.4}, "spread_in_decades": 1.0}]}]}, "states": {"about": "All of these are r²SCAN+rVV10's, unless a key names another method. An atom's number is its place in the cell, and a bonded neighbour is any atom within about 1.3 times the sum of the covalent radii, which at a saddle can be a mere contact. Energies count from the surface before the step, with any arriving gas far away. An imaginary wavenumber is from DFT's curvature along a direction that the optimiser's model gave, so its size is a lower limit. A slab's gap and edges are those of the whole thin slab at its k-points, surface states and underside included, so they aren't the material's own. Where a molecule has no bound empty level, its LUMO is a state of its box. The dipole is the whole cell's, and is positive where its positive end is on top.", "in_order": [{"state": "the surface before the step", "is": "a minimum", "energy_eV": 0.0, "lengths_Å": {"H119–O130": 5.21, "O116–H119": 0.99, "Ti126–O130": 1.8}, "bonded_neighbours_Å": {"O116": "H119 0.99, Hf91 2.10, Hf107 2.18", "H119": "O116 0.99", "Ti126": "O121 1.77, O130 1.80, O141 1.94, O152 1.96, O109 2.07", "O130": "C128 1.41, Ti126 1.80"}, "bader_charges_e": {"O116": -1.32, "H119": 0.63, "Ti126": 2.28, "O130": -1.16}, "gap_eV": {"r²SCAN+rVV10": 4.17, "HSE06-D3(BJ)": 5.46}, "band_edges_from_the_vacuum_eV": {"r²SCAN+rVV10": {"highest_filled": -6.25, "lowest_empty": -2.08}, "HSE06-D3(BJ)": {"highest_filled": -7.02, "lowest_empty": -1.56}}, "dipole_e_Å": 0.57}, {"state": "the path's start", "is": "a minimum", "energy_eV": 0.67, "lengths_Å": {"H119–O130": 4.45, "O116–H119": 0.99, "Ti126–O130": 1.83}}, {"state": "the saddle", "is": "a saddle", "energy_eV": 1.41, "lengths_Å": {"H119–O130": 1.11, "O116–H119": 1.36, "Ti126–O130": 2.14}, "angles_deg": {"O116–H119–O130": 169, "Ti126–O130–H119": 97}, "imaginary_wavenumber_per_cm": 87, "bonded_neighbours_Å": {"O116": "Hf91 2.02, Hf107 2.08", "H119": "O130 1.11", "Ti126": "O121 1.78, O109 1.79, O141 1.91, O152 1.96, O130 2.14", "O130": "H119 1.11, C128 1.44, Ti126 2.14"}, "bader_charges_e": {"O116": -1.3, "H119": 0.64, "Ti126": 2.26, "O130": -1.22}, "gap_eV": {"r²SCAN+rVV10": 3.37, "HSE06-D3(BJ)": 4.68}, "dipole_e_Å": 0.67}, {"state": "the path's end", "is": "a minimum", "energy_eV": 1.41, "lengths_Å": {"H119–O130": 1.06, "O116–H119": 1.46, "Ti126–O130": 2.18}, "bonded_neighbours_Å": {"O116": "Hf91 2.01, Hf107 2.07", "H119": "O130 1.06", "Ti126": "O121 1.78, O109 1.79, O141 1.91, O152 1.96, O130 2.18", "O130": "H119 1.06, C128 1.45, Ti126 2.18"}, "bader_charges_e": {"O116": -1.3, "H119": 0.64, "Ti126": 2.25, "O130": -1.22}, "gap_eV": {"r²SCAN+rVV10": 3.35, "HSE06-D3(BJ)": 4.65}, "dipole_e_Å": 0.7}, {"state": "the surface after the step", "is": "a minimum", "bonded_neighbours_Å": {"O116": "Hf91 1.96, Hf107 1.99", "Ti126": "O121 1.73, O109 1.78, O152 1.89, O141 1.90"}, "bader_charges_e": {"O116": -1.26, "Ti126": 2.19}, "gap_eV": {"r²SCAN+rVV10": 3.25, "HSE06-D3(BJ)": 4.52}, "band_edges_from_the_vacuum_eV": {"r²SCAN+rVV10": {"highest_filled": -5.87, "lowest_empty": -2.63}, "HSE06-D3(BJ)": {"highest_filled": -6.57, "lowest_empty": -2.05}}, "dipole_e_Å": 0.79}, {"state": "the leaving gas", "is": "a molecule of C₃H₈O", "lengths_Å": {"H119–O130": 0.96}, "bonded_neighbours_Å": {"H119": "O130 0.96", "O130": "H119 0.96, C128 1.43"}, "bader_charges_e": {"H119": 0.55, "O130": -1.11}, "homo_lumo_gap_eV": {"r²SCAN+rVV10": 6.3, "HSE06-D3(BJ)": 6.89}}]}, "structures": {"about": "Positions in Å of the reacting groups and the atoms that hold them, with the vacuum along +z. The slab is periodic in its plane, so two bonded atoms may be printed a cell apart. The minima and saddles are r²SCAN+rVV10's.", "the path's start": "Hf91 2.09 9.04 14.51; Hf107 -0.60 10.96 15.16; O109 -1.46 8.91 15.48; O116 1.16 10.10 16.09; H119 1.67 10.81 16.54; O121 -3.66 8.97 16.87; Ti126 -1.94 8.91 17.36; C127 1.00 8.63 19.13; C128 -0.32 8.42 19.87; C129 -0.33 9.04 21.25; O130 -1.42 8.90 19.12; H131 0.98 8.13 18.16; H132 1.19 9.69 18.96; H133 1.83 8.21 19.71; H134 -0.45 7.34 19.99; H135 -1.30 8.89 21.73; H136 0.44 8.59 21.88; H137 -0.14 10.12 21.21; O141 -1.55 6.99 17.16; O152 -1.45 10.83 17.12", "the saddle": "Hf91 2.05 9.09 14.57; Hf107 -0.50 11.01 15.17; O109 -1.42 8.87 15.38; O116 1.10 10.04 16.08; H119 0.67 9.45 17.23; O121 -3.54 8.94 16.83; Ti126 -1.78 8.84 17.14; C127 2.43 8.28 18.49; C128 0.96 7.97 18.72; C129 0.64 7.99 20.20; O130 0.14 8.96 18.06; H131 2.69 8.26 17.43; H132 2.68 9.28 18.87; H133 3.04 7.55 19.01; H134 0.73 6.99 18.29; H135 -0.42 7.81 20.39; H136 1.21 7.22 20.72; H137 0.90 8.97 20.63; O141 -1.54 6.95 17.22; O152 -1.43 10.77 17.10", "the path's end": "Hf91 2.05 9.10 14.58; Hf107 -0.50 11.00 15.17; O109 -1.43 8.87 15.39; O116 1.10 10.05 16.07; H119 0.66 9.43 17.32; O121 -3.54 8.94 16.83; Ti126 -1.80 8.84 17.14; C127 2.44 8.27 18.50; C128 0.98 7.95 18.74; C129 0.67 7.93 20.22; O130 0.14 8.96 18.12; H131 2.69 8.29 17.44; H132 2.70 9.25 18.92; H133 3.06 7.51 18.98; H134 0.74 6.99 18.28; H135 -0.39 7.75 20.41; H136 1.24 7.14 20.71; H137 0.93 8.89 20.67; O141 -1.54 6.96 17.22; O152 -1.42 10.76 17.12"}, "notes_on_the_results": {"doubts": ["The path's start lies 0.67 eV above the surface before the step. No path up to it was converged, so a higher saddle may lie there.", "Another proposed path, which might be lower, came to nothing in DFT. The path has a hump, at which no saddle was found."]}, "run_times": ["search for the lowest product with the learned potential PET-MAD and D3(BJ), 2 runs (159 to 171 atoms): 843 to 989 s each on 16 vCPUs (AMD EPYC).", "first guesses at the step's saddles with the learned potential PET-MAD and D3(BJ), 2 runs (159 to 171 atoms): 1,038 to 1,117 s each on 16 vCPUs (AMD EPYC).", "relaxations with a learned potential, and not DFT, 2 runs (147 to 159 atoms): 27 to 95 s each on one shared H100.", "checks of the proposed structures with the learned potential PET-MAD and D3(BJ), 3 runs (159 to 171 atoms): 89 to 513 s each on 8 vCPUs (AMD EPYC, Intel Xeon).", "r²SCAN+rVV10 relaxation in our DFT code, with the learned potential PET-MAD choosing the steps, 11 runs (126 to 159 atoms): 46 to 798 s each on 16 vCPUs (AMD EPYC, Intel Xeon).", "r²SCAN+rVV10 single point in our DFT code, with a search for lower electronic states, 15 runs (126 to 159 atoms): 105 to 940 s each on 16 vCPUs (AMD EPYC, Intel Xeon).", "r²SCAN+rVV10 relaxation of a molecule in our DFT code, with the learned potential PET-MAD choosing the steps (45 atoms): 53 s on 16 vCPUs (AMD EPYC).", "r²SCAN+rVV10 single point of a molecule in our DFT code, with a search for lower electronic states (45 atoms): 74 s on 16 vCPUs (AMD EPYC).", "search for the step's paths with the learned potential PET-MAD and D3(BJ) (159 atoms): 8,436 s on 16 vCPUs (AMD EPYC).", "searches for saddles and their ends with a learned potential, and not DFT, 3 runs (159 atoms): 23 to 106 s each on one shared H100.", "turning groups about their bonds, with no energies: 7 s on 4 vCPUs (AMD EPYC).", "r²SCAN+rVV10 search for saddles and their ends in our DFT code, with the learned potential PET-MAD choosing the steps (159 atoms): 14,487 s on 16 vCPUs (AMD EPYC).", "r²SCAN+rVV10 relaxation of a molecule in our DFT code, with the learned potential PET-MAD choosing the steps, 2 runs (12 atoms): 32 to 69 s each on 8 vCPUs (AMD EPYC, Intel Xeon).", "r²SCAN+rVV10 single point of a molecule in our DFT code, with a search for lower electronic states, 2 runs (12 atoms): 39 to 42 s each on 8 vCPUs (AMD EPYC, AMD EPYC 9755).", "rev-vdW-DF2 single point in our DFT code, with a search for lower electronic states, 2 runs (147 to 159 atoms): 74 to 91 s each on 16 vCPUs (AMD EPYC, Intel Xeon).", "RPBE single point in our DFT code, with a search for lower electronic states, 2 runs (147 to 159 atoms): 62 to 88 s each on 16 vCPUs (AMD EPYC, Intel Xeon).", "HSE06-D3(BJ) single point in our DFT code, with a search for lower electronic states, 2 runs (147 to 159 atoms): 23 to 24 s each on one H100.", "ωB97M-V single point in our DFT code, with a search for lower electronic states, 2 runs (147 to 159 atoms): 52 to 53 s each on one H100.", "rev-vdW-DF2 single point of a molecule in our DFT code, with a search for lower electronic states (12 atoms): 24 s on 8 vCPUs (AMD EPYC).", "RPBE single point of a molecule in our DFT code, with a search for lower electronic states (12 atoms): 9 s on 8 vCPUs (AMD EPYC).", "HSE06-D3(BJ) single point of a molecule in our DFT code, with a search for lower electronic states (12 atoms): 28 s on 8 vCPUs (AMD EPYC).", "ωB97M-V single point of a molecule in our DFT code, with a search for lower electronic states (12 atoms): 46 s on 8 vCPUs (AMD EPYC).", "rev-vdW-DF2 single points on 3 structures in our DFT code, with a search for lower electronic states (159 atoms): 618 s on 16 vCPUs (Intel Xeon).", "RPBE single points on 3 structures in our DFT code, with a search for lower electronic states (159 atoms): 231 s on 16 vCPUs (AMD EPYC).", "HSE06-D3(BJ) single points on 3 structures in our DFT code, with a search for lower electronic states (159 atoms): 70 s on one H100.", "ωB97M-V single points on 3 structures in our DFT code, with a search for lower electronic states (159 atoms): 154 s on one H100.", "r²SCAN+rVV10 force constants by finite differences in our DFT code, 4 runs (147 to 159 atoms): 911 to 4,550 s each on 16 vCPUs (Intel Xeon, Intel Xeon 6975P-C).", "r²SCAN+rVV10 force constants by finite differences in our DFT code (12 atoms): 263 s on 8 vCPUs (AMD EPYC)."]}